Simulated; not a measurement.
{"formula": "CuHgUI6", "space_group": "C2", "property": "altermagnetism and spin splitting", "method": {"name": "r²SCAN+rVV10", "program": "dft", "known_error": "Its classing of a given order agreed with a second analysis for all 137 antiferromagnets in our tests, so it is as sure as the calculated order and structure."}, "notes": ["These values belong to the calculated collinear order, which may well not be the real one, and another order would have others.", "In the calculated order, spins are parallel out to 7.01 Å, and opposed in all of the U–U pairs at 7.17 Å and in half at 7.61 Å. The real crystal's pattern can be another.", "The values leave out spin–orbit coupling.", "The remaining notes are on the crystal's structure and ground state.", "r²SCAN binds monovalent Cu in halides too weakly against divalent Cu and the metal, by 0.3 to 0.5 eV for each Cu atom in our tests against measurement. So it makes the real CuCl, CuBr and CuI unstable, and halides with less Cu too stable.", "A partly filled 5f shell has several states in r²SCAN, and a calculation can end in one that is up to 0.1 eV per atom above the lowest, with another gap and another ranking of the magnetic orders.", "The moments on uranium are the spins alone, without the orbital moment, which opposes the spin and is usually as large or larger. The real moments on uranium, and their order, may be quite different, or they may vanish.", "r²SCAN puts the filled 5f levels of uranium too high and the empty ones too low, which can close a gap.", "Without a U, r²SCAN+rVV10 can turn an insulating oxide or halide with moments into a metal.", "r²SCAN+rVV10 can give a metal moments that are too large, or that the real one lacks, and can choose the wrong order."], "caution": "The crystal's structure or ground state is in some doubt; see the notes after the results.", "values": {"is_altermagnet": false, "largest_spin_moment_within_a_sphere_μB": 2.52}, "structure": {"cell": {"a": 7.173, "b": 13.432, "c": 7.007, "beta": 88.08}, "sites": [["Cu", "2a", 0, 0, 0], ["Hg", "2b", 0, 0.2756, 0.5], ["U", "2a", 0, 0.5831, 0], ["I", "4c", 0.183, 0.0783, 0.7205], ["I", "4c", 0.172, 0.749, 0.7471], ["I", "4c", 0.22, 0.4202, 0.7828]], "relaxed_in": "r²SCAN+rVV10", "starting_structure": "a calculated one from the Alexandria database"}, "ground_state": {"method": "r²SCAN+rVV10", "program": "dft", "energy_above_hull_meV_per_atom": 96, "magnetic_order": "antiferromagnetic"}, "notes_on_the_results": {"notes": ["It isn't an altermagnet, since a translation takes one spin's atoms to the other's, which makes the two spins' bands the same at every k-point. None of the orders that were searched is one.", "The remaining notes are on the crystal's structure and ground state.", "The crystal's relaxation moved far from the starting structure.", "The crystal's strongest bonds, judged by their lengths, formed chains before its relaxation, and now form a three-dimensional network.", "Spin–orbit coupling takes the ground state's density of states at the Fermi level from 0.17 to 0.25 per eV per atom."]}}